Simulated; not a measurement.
{"material": "amorphous In₇₂Sn₂₂Zn₆ oxide", "nominal_atomic_percent": {"In": 27.91, "O": 61.24, "Sn": 8.53, "Zn": 2.33}, "how_its_cells_were_made": "The learned potential PET-MAD-S 1.6 cooled 6 melts of about 100 atoms (starting temperature 3500 to 4200 K) at 76 to 280 K/ps, with its pressure corrected to DFT's, to 45% of their starting temperature, and then to 300 K in a few ps. VASP, in r²SCAN+rVV10 without spin, then relaxed each glass's atoms and volume at 0 K. Springs kept the hot anions from pairing. So fast a quench leaves more disorder than a real glass has, and the composition may really crystallise or unmix.", "cell": "Number 1 of 6. One cell's values scatter about the glass's.", "atoms_in_the_cell": {"In": 28, "O": 62, "Sn": 9, "Zn": 2}, "structure": {"method": "A learned potential's quench, last relaxed in r²SCAN+rVV10 by our DFT code.", "cubic_cell_side_angstrom": 10.996, "positions_angstrom": {"In": [[5.0, 3.02, 7.34], [5.42, 0.14, 9.79], [5.97, 5.65, 9.76], [9.08, 7.37, 0.48], [7.86, 4.87, 6.73], [9.04, 4.24, 1.43], [7.88, 2.13, 4.51], [2.15, 5.59, 6.62], [10.71, 4.71, 8.99], [9.94, 7.72, 6.2], [9.41, 9.91, 2.69], [8.03, 6.67, 3.81], [1.68, 2.16, 7.09], [5.18, 7.01, 6.1], [2.72, 5.76, 10.95], [0.77, 6.95, 3.37], [2.07, 10.59, 9.46], [8.75, 10.42, 10.28], [7.46, 10.07, 5.28], [6.12, 8.62, 0.62], [4.04, 6.57, 2.71], [4.62, 10.94, 6.38], [1.49, 3.63, 2.4], [1.66, 0.82, 4.21], [8.05, 2.79, 9.4], [1.36, 9.61, 1.69], [10.76, 1.48, 10.81], [1.8, 9.26, 6.45]], "O": [[3.47, 1.89, 5.87], [1.42, 2.26, 0.83], [7.21, 7.27, 10.26], [5.8, 10.74, 1.01], [0.36, 6.5, 7.74], [5.49, 2.18, 2.01], [4.06, 4.73, 6.04], [7.01, 4.23, 0.04], [3.43, 9.9, 7.96], [3.2, 3.08, 8.3], [5.47, 1.05, 7.9], [3.91, 5.93, 9.28], [1.51, 5.38, 4.61], [6.5, 4.15, 8.25], [8.35, 0.81, 6.01], [9.47, 8.58, 9.66], [5.48, 10.6, 4.5], [4.55, 9.09, 10.28], [3.04, 2.48, 3.24], [0.71, 3.99, 6.78], [10.66, 4.7, 2.69], [9.87, 6.19, 4.76], [8.14, 6.08, 1.88], [8.86, 3.79, 5.21], [3.06, 7.43, 7.05], [8.92, 9.37, 7.02], [9.74, 3.37, 10.69], [7.93, 2.85, 2.48], [8.59, 8.63, 4.25], [9.2, 0.59, 1.0], [0.64, 10.4, 10.94], [9.15, 3.85, 8.03], [6.17, 9.03, 6.58], [10.54, 6.27, 10.45], [8.51, 6.74, 7.49], [4.97, 6.05, 0.82], [0.64, 8.21, 5.15], [6.99, 1.46, 10.51], [3.54, 0.87, 10.5], [7.86, 0.28, 3.33], [2.5, 8.17, 2.64], [2.23, 5.6, 1.96], [1.21, 1.53, 9.12], [6.79, 5.99, 5.28], [8.16, 9.16, 1.1], [3.03, 10.77, 2.48], [3.84, 3.75, 0.27], [10.65, 8.13, 1.96], [2.95, 10.26, 5.09], [4.99, 4.71, 3.2], [4.01, 7.57, 4.57], [7.02, 9.86, 9.33], [1.48, 4.39, 9.96], [0.74, 0.47, 6.3], [9.47, 0.96, 9.05], [6.03, 2.81, 5.37], [0.51, 2.59, 4.11], [0.73, 9.42, 8.22], [5.72, 7.16, 8.13], [2.11, 7.79, 10.12], [5.4, 8.26, 2.51], [0.28, 10.7, 3.1]], "Sn": [[3.84, 7.92, 8.85], [4.3, 3.32, 4.52], [0.27, 7.8, 9.29], [4.09, 9.41, 3.58], [7.22, 1.12, 1.56], [7.48, 8.32, 8.19], [10.75, 4.29, 4.83], [5.49, 4.07, 1.35], [2.58, 2.7, 10.16]], "Zn": [[9.84, 0.25, 7.17], [4.09, 0.96, 1.48]]}}, "density": {"method": "The volume that VASP's r²SCAN+rVV10 gave after the learned potential's quench.", "known_error": "It was 4% from the measured density (root mean square) in 45 oxide glasses and dense films.", "g_per_cm3": 6.75}, "thermal_conductivity": {"method": "Calculated by the harmonic theory of Allen and Feldman, in r²SCAN+rVV10 without spin, by our plane-wave PAW DFT code. That relaxed the cell's atoms again at its volume, to 0.003 eV/Å, and found its force constants by perturbation theory, at 500 eV and Γ. They were interpolated to 4×4×4 wavevectors, with the long-ranged forces of the Born charges. A mode's diffusivity sums its couplings to the others by the heat flux, and we gave that sum's delta function a Gaussian's standard deviation of 1 meV, which is four spacings of the lower half of the modes. The modes have Bose–Einstein statistics, and the structure is frozen at every temperature. Anharmonicity, the long free paths of sound waves, any electrons' heat and a film's interfaces are left out.", "known_error": "It usually reads low, and it failed its check on films. For about 55 bulk oxide glasses at room temperature, it gave a median 0.8 of the measured value, and 0.65 to 1.1 for eight in ten. About a quarter of those were measured as diffusivities, which we multiplied by our own heat capacities. For 19 oxide and nitride films the median was 0.8 too, but that range was 0.5 to 1.6, and it predicted the changes between one laboratory's films no better than assuming none. In–Zn and In–Ga–Zn oxides read 0.45 to 0.75, and no oxide of Hf or Zr could be checked. Other temperatures are nearly unchecked, and the cold values can be much lower still, as Si₃N₄'s was at 100 K.", "at_300_k_w_per_m_k": 0.761, "along_x_y_and_z_at_300_k_w_per_m_k": [0.742, 0.77, 0.769], "by_temperature_w_per_m_k": {"100 K": 0.425, "150 K": 0.559, "200 K": 0.652, "250 K": 0.716, "300 K": 0.761, "400 K": 0.814, "500 K": 0.843, "600 K": 0.86}}, "dielectric_response": {"method": "Perturbation theory in r²SCAN+rVV10 by our DFT code, on a shifted 2×2×2 mesh, with the ions' part from the harmonic modes at Γ. One soft mode can dominate that part in a cell.", "known_error": "These weren't themselves checked against measurements. In 356 oxide cells both constants were a median 2% above those of a method in VASP, whose static constant erred by about 25% against measured oxides. That one was 1.6 to 1.8 times too high for five of nine films with much La or Zr, and only 0.4 to 0.6 of the four highest measured constants, those of Nb₂O₅, SrTa₂O₆, LaLuO₃ and a bismuth borate.", "electronic_dielectric_constant": 4.42, "static_dielectric_constant": 17.2, "mean_born_charges_e": {"In": 3.28, "O": -2.13, "Sn": 3.96, "Zn": 2.34}}, "notes_on_the_results": {"remarks": ["1 of the 6 melts showed Bragg peaks at first, and ended amorphous only when cooled again, faster."]}, "run_times": ["r²SCAN+rVV10 relaxation, perturbation theory with a field and Allen–Feldman sums in our DFT code (101 atoms): 701 s on 16 vCPUs (AMD EPYC)."]}